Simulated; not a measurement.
{"formula": "TaAu8", "space_group": "I4/mmm", "property": "Bader charges", "method": {"name": "r²SCAN, with Bader's analysis of the density", "program": "our DFT code", "known_error": "In our tests on over 100 crystals, our DFT code's and VASP's mean charges of an element differed by 0.01 e in the median, and by about 0.3 e at most, in perchlorates, where our DFT code's match a calculation with all the electrons."}, "notes": ["Sites are numbered by element in the order of the structure's list, and are given only where an element's atoms differ by 0.05 e or more.", "A Bader charge is not an oxidation state: in a salt it's usually smaller, and in an alloy it also counts how the atoms share the space.", "Our own script averages the atoms' charges, and gives any maximum of the density on a bond between two like atoms of a non-metal or metalloid to those atoms.", "Electrons between the atoms, as in an electride, count as an atom's unless the density has a maximum there.", "The values leave out spin–orbit coupling."], "structure": {"cell": {"a": 10.552, "c": 2.874}, "sites": [["Ta", "2a", 0, 0, 0], ["Au", "8h", 0.3362, 0.3362, 0], ["Au", "8i", 0.3343, 0, 0]], "relaxed_in": "r²SCAN", "starting_structure": "a calculated one from the Alexandria database"}, "values": {"mean_charges_e": {"Ta": 1.39, "Au": -0.17}, "charges_of_unlike_sites_e": {"Au1": -0.34, "Au2": -0.01}, "mean_basin_volumes_Å3": {"Ta": 14.2, "Au": 18.2}}, "ground_state": {"method": "r²SCAN", "program": "our DFT code", "energy_above_hull_meV_per_atom": 78, "magnetic_order": "none"}, "run_times": {"this_property": ["Our DFT code, r²SCAN single point with Bader charges (9 atoms, 648 k-points): 44 s on 4 vCPUs (Intel Xeon)."]}}